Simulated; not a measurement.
{"film": "amorphous InGaZnO₄ (cooled at 3 K/ps)", "defect": "one added H", "method": "Plane-wave PAW DFT in VASP 6.6.1, with the potentials In_d, Ga_d_GW, Zn, O and H, at 450 eV, in a periodic amorphous cell of about 72 metal atoms, made self-consistent at the one k-point (¼, ¼, ¼). Each run begins with a rough one in PBEsol, which in a charged cell gives a BRMIX warning, as it starts from neutral atoms. Every run is a single point at a structure that r²SCAN relaxed in our DFT code, in a cell that a learned potential had quenched. A defect's structure is a minimum from a search about one site. It needn't be the lowest there, nor its charge the stable one. The cell has one defect for about 100 O, and a uniform background cancels any charge. Its O are matched to the perfect film's by the least movement, which also names any vacant site, and a distance from the defect is from the nearest of that site and its H. r²SCAN and LAK are meta-GGAs, and HSE06 is a screened hybrid. A shift is a core electron's binding energy, as XPS sees it, less its element's mean in the perfect cell. An initial-state shift has no hole, and is that of the depth of r²SCAN's 1s level, for the metals too. A shift with the hole comes from the cost in total energy of taking an electron from one atom's O 1s, In 3d, Ga 2p or Zn 2p shell and out of the cell, while the valence electrons relax, without spin, and the atoms and the other core electrons are held. That cost less the 1s level's depth is set against its mean over eight O, or two atoms of that metal, drawn at random from the perfect cell, and the difference is added to the initial-state shift. A defect's cell is aligned with the perfect one on the levels of the half of the atoms that lie furthest from the defect. The atoms described are any hydroxyl's O, the nearest metal to any H on metal and, where electrons are trapped, the nearby metal or pair of metals whose spheres gain most s electrons in r²SCAN. Beside an H, those must also match the metals that hold the electrons in our DFT code. If that leaves no O or no metal, the most changed one is added, which is that within 4 Å whose 1s level the defect moves most, up or down. In, Ga and Zn count as bonded to O within 2.65, 2.35 and 2.5 Å, and to H within 2.45, 2.2 and 2.25, and H to O within 1.3.", "film's_making": "The film is modelled by 8 cubic, periodic and stoichiometric cells of 168 atoms, with no surface and no hydrogen of their own. A learned potential cooled each from a melt, at 3 K/ps from 1,900 to 700 K, at no pressure. r²SCAN relaxed the cells to zero pressure, though a cube keeps a shear stress of about 1 GPa, and aged them: it put a vacancy (neutral, and +2) or a proton at each O, or a hydride beside each metal atom, relaxed, undid that and relaxed again, and kept any form that was over 0.04 eV lower with no O–O or metal–metal bond. A wider search can still find lower ones. A sputtered or ALD film isn't made so, and its structure may differ.", "known_errors": "An initial-state shift can have the wrong sign beside a defect: in our first 450 or so defects, r²SCAN's hole added 0.4 to 1.0 eV at a hydroxyl, and took 0.3 to 1.0 eV from a metal with trapped electrons, 0.2 ± 0.1 from a hydride's metal and 0.1 ± 0.2 from an O beside a vacancy. Beside a charged defect that was alone, with no free carriers, the shifts would be roughly 0.2 eV higher for each positive charge and lower for each negative one, which can be 100% of them, and that isn't added. The few drawn atoms leave the zero of the shifts with a hole unsure by about 0.04 eV, or 8% of a shift of 0.5 eV. In five defects' cells, a cutoff of 600 eV or four k-points moved r²SCAN's shifts by at most 0.01 eV, or 2% of their mean size. Between gases, such shifts were within about 5% of those of PySCF with all electrons, though each metal had only two or three gases. No larger cell was tried, and no second code has repeated a film.", "lab_check": "Against hydroxyls' measured O 1s shifts in eight crystalline hydroxides and oxyhydroxides, r²SCAN's were 14% (0.16 eV) off on average, mostly too small, which passes our bar of 25%. LAK's and HSE06's were 12% off. In amorphous InGaZnO₄, ZnGa₂O₄ and ZnAl₂O₄, seven separations of O 1s from a metal's line, less the same in that metal's own oxide, were 92% (0.23 eV) off in r²SCAN, which misses that bar, though the sources themselves scatter by 0.1 to 0.3 eV. The shifts of metal–metal bonds in GaSe and InSe had the right sign and were 33% too small, but are too few for a test. No shift at a vacancy or a hydride was checked.", "series": "XPS shifts: added H atoms in amorphous InGaZnO₄ (cooled at 3 K/ps)", "cell": {"name": "cell 7, site 105", "atoms_with_no_defect": "In24 Ga24 Zn24 O96", "side_Å": 12.9, "film's_density_g/cm³": 5.88}, "charge": "+1", "hydrogen_is": "a hydroxyl", "atoms_within_4_Å_of_the_defect_or_described_below,_by_their_numbers_in_this_cell,_xyz_in_Å": "H 168: 0.00 0.00 0.00; O 138: 0.39 -0.25 0.85; O 105: -1.19 1.07 -1.23; Zn 67: 0.82 1.47 1.96; Ga 45: 1.86 -1.38 1.18; Zn 55: -1.32 -1.81 1.45; O 91: -1.48 -2.29 -0.36; In 9: 0.53 0.87 -2.56; O 95: 1.17 2.45 -0.97; O 144: -0.79 2.50 1.52; O 121: 2.16 -0.44 -2.16; In 11: -0.84 3.04 -0.58; Ga 32: -2.96 0.64 -1.13; O 104: -1.48 -0.56 2.88; O 117: 1.35 -3.06 0.63; O 152: -3.39 0.73 0.64; Zn 59: 0.01 -3.45 -0.79; O 147: 2.71 1.55 1.69; O 154: 1.74 -1.21 2.99; O 134: -0.46 -0.54 -3.74; O 92: 3.60 -1.14 0.67; In 20: -2.51 1.62 2.43", "about_this_form": ["The film doesn't go back once this defect is undone, so its changes include a lasting rearrangement."], "atoms": [{"line": "O 1s of atom 138", "is": "a hydroxyl's O", "neighbours_(and_how_many_O_each_metal_has)": "Ga at 1.88 Å (4 O), Zn at 2.09 Å (4 O), Zn at 2.39 Å (4 O); H at 0.974 Å", "from_the_defect_Å": 0.97, "in_the_perfect_film": "Ga at 1.83 Å (4 O), Zn at 1.88 Å (4 O), Zn at 2.02 Å (4 O)", "moved_from_there_Å": 0.54, "initial-state_shift_in_r²SCAN_eV": 0.93, "of_which_the_change_from_the_perfect_film_eV": 1.41, "shift_with_the_hole_eV": {"r²SCAN": 1.59, "LAK": 1.7, "HSE06": 1.6}}, {"line": "Zn 2p of atom 55", "is": "the most changed metal within 4 Å", "neighbours": "O at 1.88, 1.91, 2.08 and 2.39 Å; nearest metal Zn at 3.08 Å", "from_the_defect_Å": 2.67, "in_the_perfect_film": "O at 1.90, 1.94, 2.02 and 2.27 Å; nearest metal Zn at 2.99 Å", "moved_from_there_Å": 0.32, "initial-state_shift_in_r²SCAN_eV": 0.74, "of_which_the_change_from_the_perfect_film_eV": 0.46, "shift_with_the_hole_eV": {"r²SCAN": 0.7, "LAK": 0.72, "HSE06": 0.73}}], "other_atoms_within_4_Å": {"columns": "the atom (and its neighbours), its distance from the defect in Å, its initial-state shift in r²SCAN, and the change in that from the perfect film, in eV", "rows": ["O 105 (In2Ga) 2.02 -0.08 0.10", "Zn 67 (4 O) 2.58 0.24 0.18", "Ga 45 (4 O) 2.60 0.12 0.45", "O 91 (GaZn2) 2.75 -0.16 0.28", "In 9 (6 O) 2.75 0.00 -0.10", "O 95 (In4, was In4Zn) 2.88 -0.38 -0.41", "O 144 (In2Zn2) 3.03 0.47 0.10", "O 121 (In2Ga) 3.09 0.08 0.07", "In 11 (5 O) 3.21 0.28 -0.01", "Ga 32 (4 O) 3.23 0.04 0.08", "O 104 (In3Zn) 3.29 0.39 0.10", "O 117 (Ga2Zn) 3.40 0.38 0.24", "O 152 (In2Ga) 3.52 0.01 -0.03", "Zn 59 (4 O) 3.54 -0.17 0.14", "O 147 (InGaZn2) 3.55 -0.49 -0.14", "O 154 (In2Ga) 3.67 -0.42 0.04", "O 134 (In2Zn) 3.81 -0.42 -0.01", "O 92 (InGa2) 3.84 0.24 -0.01", "In 20 (6 O) 3.85 0.00 0.09"]}, "initial-state_shifts_in_r²SCAN_of_the_cell's_95_O_other_than_a_hydroxyl's": {"mean_change_from_the_perfect_film_of_the_12_within_4_Å_eV": 0.03, "greatest_eV": {"here": 0.8, "at_the_same_sites_in_the_perfect_film": 0.86}, "number_over_+0.8_eV": {"here": 2, "at_the_same_sites_in_the_perfect_film": 2}}, "rough_addition_to_the_shifts_beside_the_defect_if_it_were_alone,_with_no_background_or_free_carriers,_as_a_point_charge_in_the_film's_calculated_static_permittivity_eV": 0.2, "mean_seconds_for_one_hole_on_16_vCPUs,_with_the_last_two_starting_from_r²SCAN's_orbitals": {"the start in PBEsol": 292, "r²SCAN": 478, "LAK": 540, "HSE06": 2814}, "run_times": ["r²SCAN ground state, with core levels and field gradients, in VASP, 2 runs (168 to 169 atoms): 711 to 1,044 s each on 16 vCPUs (Intel Xeon).", "single points with a core hole in r²SCAN, then LAK, then HSE06, in VASP, 2 runs (169 atoms): 4,058 to 4,194 s each on 16 vCPUs (AMD EPYC, Intel Xeon).", "LAK ground state, with core levels and field gradients, in VASP (169 atoms): 770 s on 16 vCPUs (Intel Xeon).", "HSE06 ground state, with core levels and field gradients, in VASP (169 atoms): 4,087 s on 16 vCPUs (AMD EPYC)."]}